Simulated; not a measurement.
{"formula": "Sr4GeTeBr2", "space_group": "P2/m", "property": "refractive index and optical absorption", "method": {"name": "r²SCAN+rVV10 by independent particles, moved to HSE06's gap, without excitons, local fields, phonons or spin–orbit coupling", "program": "dft", "known_error": "In our tests on 54 crystals with direct gaps over 1.2 eV, it missed the refractive index measured below the gap by 3% on average, while Abbe numbers were about a quarter too high, and absorption near the edge was often only half the measured."}, "caution": "Some of these results are doubtful; see the notes after them.", "values": {"refractive_index_at_long_wavelengths": 2.74, "electronic_permittivity": 7.5, "refractive_index_at_589_nm": 2.51, "refractive_index_at_589_nm_by_polarisation": {"at 5° from c": 2.45, "along b": 2.39, "nearly perpendicular to the bc plane": 2.69}, "birefringence_at_long_wavelengths": 0.245, "birefringence_at_589_nm": 0.304, "abbe_number": null, "onset_of_direct_absorption_at_1_per_μm_eV": 0.57, "onset_above_band_gap_eV": 0.04, "onset_of_direct_absorption_at_10_per_μm_eV": 1.61, "direct_absorption_at_589_nm_per_μm": 19, "efficiency_of_an_ideal_solar_cell_0.5_μm_thick_by_direct_absorption_percent": 15.3}, "structure": {"cell": {"a": 7.811, "b": 4.662, "c": 8.161, "beta": 110.23}, "sites": [["Sr", "2m", 0.2263, 0, 0.7666], ["Sr", "2n", 0.2211, 0.5, 0.2223], ["Ge", "1a", 0, 0, 0], ["Te", "1f", 0, 0.5, 0.5], ["Br", "1e", 0.5, 0.5, 0], ["Br", "1g", 0.5, 0, 0.5]], "relaxed_in": "r²SCAN+rVV10", "starting_structure": "a calculated one from the Alexandria database"}, "ground_state": {"method": "r²SCAN+rVV10", "program": "dft", "energy_above_hull_meV_per_atom": 36, "magnetic_order": "none"}, "notes_on_the_results": {"notes": ["Every transition is moved up by 0.31 eV, which makes the least direct gap 0.53 eV, as in HSE06. That is also its band gap.", "The transition across r²SCAN+rVV10's least direct gap, at Γ, is weak: its Kane energy 2|p|²/m is 0.21 eV, as a mean over polarisations. The first transition at that point whose mean Kane energy is 1 eV or more lies 2.51 eV higher.", "Some polarisation reaches 1 per μm at 0.53 eV, and at 1.17 eV all of them do, a spread of 0.64 eV. The first polarisation lies along b and the last at 52° from a, 90° apart.", "Up to 8 eV, the mean ε₂, smoothed by 0.1 eV, has peaks of 4.5 at 1.9 eV, 4.8 at 2.7 eV, 4.9 at 5.2 eV and 5.5 at 7.2 eV.", "Light of 589 nm lies above the direct gap, so the index there is the real part of a complex one, which we haven't tested and which can change fast with the wavelength. The mean index doesn't rise from 656 nm to 486, where it is 2.69 and 2.47, so it has no Abbe number.", "Sunlight (AM1.5G) offers 65.7 mA/cm² above the band gap of 0.53 eV, of which a film 500 nm thick on a mirror, with no reflection at its front, absorbs 61.7. With only the radiative loss of a perfect absorber with that gap, a film's efficiency would be 15.3%. That is as uncertain as the absorption near the edge.", "The shift exceeds the gap that it corrects, so the strength of the absorption near the edge is uncertain. If p, d or f levels of Te form a band edge, spin–orbit coupling mixes them, which can brighten a weak or forbidden transition, though not one that parity forbids, and can shrink the spread between polarisations.", "The onsets share the error of HSE06's gap. In our tests on 27 semiconductors to which it gave under 1 eV, HSE06 missed the measured gap by 0.2 eV on average.", "The remaining notes are on the crystal's structure and ground state.", "In r²SCAN+rVV10, a gap as narrow as this crystal's is often half the real one, or less."]}, "run_times": {"this_property": ["HSE06 single point with band energies, 2 runs (8 atoms, 54 k-points, bands at 5 k-points): 24 to 25 s each on 16 vCPUs (Intel Xeon).", "r²SCAN+rVV10 single point with independent-particle optics (8 atoms, 120 k-points, 60-point k-mesh for the optics, 110 bands, k·p interpolation between the k-points): 99 s on 4 vCPUs (Intel Xeon).", "r²SCAN+rVV10 single point with independent-particle optics (8 atoms, 120 k-points, 1 k-point for the optics, 32 empty bands): 55 s on 4 vCPUs (Intel Xeon).", "Together these used 23 vCPU-minutes."]}}